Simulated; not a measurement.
{"formula": "BaMn2O(PO4)2", "space_group": "C2", "property": "magnetic ordering temperature, exchange couplings and magnons", "method": {"name": "r²SCAN+U (U = 1.7 eV on Mn) fit to collinear orders' energies, with a classical Monte Carlo", "program": "The DFT code and UppASD 6.0.2", "known_error": "On oxides and fluorides with a U it was mostly too low, and came within a quarter of the measured ordering temperature for 7 of 9 in our first test but only 1 of 11 in a second, where it gave 0.1 to 2 times the measured one, and it was far too high for a ferromagnetic iodide."}, "notes": ["These values belong to the calculated collinear order, which may well not be the real one, and another order would have others.", "The couplings are from the energies of collinear orders, with the relaxed crystal held. 15 runs were made, in cells of up to 28 atoms. The k-meshes have 24 to 48 points.", "The Curie–Weiss temperature is much rougher than an ordering temperature, and can have the wrong sign where couplings compete.", "A coupling's neighbours are the number of such pairs that an atom of its first site has, on average.", "With the same couplings, quantum spins S would have mean-field and Curie–Weiss temperatures (S + 1)/S times as large as these classical ones.", "With a U the couplings and magnons may still be too strong. Classical spins order too low, which can hide that in the temperature.", "The remaining notes are on the crystal's structure and ground state.", "In our tests on oxides, the gap in r²SCAN with a U missed measured ones by 0.5 eV on average, and was about as often too wide as too narrow.", "r²SCAN+U can choose the wrong magnetic order, or give one to a crystal that really has none."], "caution": "Some of these results are doubtful; see the notes after them.", "structure": {"cell": {"a": 8.943, "b": 4.941, "c": 8.475, "beta": 94.86}, "sites": [["Ba", "2a", 0, 0, 0], ["Mn", "4c", 0.1455, 0.4988, 0.6188], ["P", "4c", 0.166, 0.482, 0.2549], ["O", "2b", 0, 0.6784, 0.5], ["O", "4c", 0.006, 0.4436, 0.7854], ["O", "4c", 0.2125, 0.3467, 0.4187], ["O", "4c", 0.2011, 0.7869, 0.2566], ["O", "4c", 0.2524, 0.8303, 0.8668]], "relaxed_in": "r²SCAN+U (U = 1.7 eV on Mn)", "starting_structure": "a calculated one from the Materials Project"}, "values": {"curie_temperature_K": 4.4, "mean_field_temperature_K": 105, "curie_weiss_temperature_K": 105, "model_keeps_the_order": true, "magnon_bandwidth_meV": 27, "mean_spins_with_what_they_induce_μB": {"Mn": 4.0}, "chief_couplings": [{"pair": "Mn–Mn", "distance_Å": 3.15, "neighbours": 1, "J_meV": 25.5}, {"pair": "Mn–Mn", "distance_Å": 3.78, "neighbours": 2, "J_meV": 0.7}, {"pair": "Mn–Mn", "distance_Å": 4.94, "neighbours": 2, "J_meV": -0.13}, {"pair": "Mn–Mn", "distance_Å": 5.11, "neighbours": 2, "J_meV": 0.5}, {"pair": "Mn–Mn", "distance_Å": 5.11, "neighbours": 2, "J_meV": -0.32}, {"pair": "Mn–Mn", "distance_Å": 5.86, "neighbours": 2, "J_meV": -0.01}]}, "ground_state": {"method": "r²SCAN+U", "program": "dft", "energy_above_hull_meV_per_atom": 30, "magnetic_order": "ferromagnetic", "kind_of_order_is_decided_in_this_method": false}, "notes_on_the_results": {"notes": ["They are fitted to E = −Σ J e·e over pairs of unit vectors, so a positive J favours parallel spins. There are 7 couplings, out to 7.0 Å, which take in those of longer bonds. Of the couplings, 1 is too small to tell from none, and taken as none. The fit has no separate term for one bond within that reach, at 6.81 Å, so its coupling is either missing or taken in by others. The fit misses the energies by 0.01 meV per spin, where those energies span 27 meV per spin.", "All of one atom's couplings add up to: Mn +27.1 meV.", "In the model this order is stable against every small turn, so no spiral, canting or other order lies lower.", "In one direction its order has next to no stiffness, since its layers or chains are hardly coupled or since couplings cancel, and a lone layer or chain of such spins never quite orders. So the Monte Carlo's figure is only an estimate: the temperature at which the order spreads across the finite sample that was simulated, or across one of its layers. Whether and where the real crystal orders would depend on its anisotropy and on quantum fluctuations, which are left out.", "The magnons are from linear spin-wave theory without anisotropy, and some spins twist almost freely, at least in one direction, so no stiffness is given for the long waves.", "The remaining notes are on the crystal's structure and ground state.", "The magnetic order is undecided, since the lowest states are too close to rank with confidence."]}, "run_times": {"this_property": ["r²SCAN+U single point, 2 runs (14 atoms, 48 k-points, spin-polarised): 30 to 47 s each on 4 vCPUs (AMD EPYC).", "r²SCAN+U single point, 13 runs (28 atoms, spin-polarised): from 13 s (24 k-points) to 53 s (32 k-points) on 16 vCPUs, summing to 5.6 min.", "UppASD, classical Heisenberg Monte Carlo temperature scan with the model's ground state and spin waves, 2 runs (2 spins and 11 couplings per cell, supercells of some thousands of spins): 60 s to 4.5 min each on 16 vCPUs (AMD EPYC).", "Together these used 3.0 vCPU-hours."]}}